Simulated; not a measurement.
{"formula": "Ti3GeC2", "space_group": "P6_3/mmc", "property": "relaxed structure and ground state", "method": {"name": "SCAN", "program": "VASP 6.6.1", "in_general": "The crystal is relaxed with density functional theory in VASP, a plane-wave PAW code, using SCAN, a meta-GGA functional, with spin. DFT starts from a learned potential's guess (PET-MAD or PET-OMat) where that lies near the starting structure, and from the starting structure too where the guess goes far. A few collinear magnetic orders are tried wherever a moment survives, and the relaxation keeps the starting symmetry unless such an order lowers it. All this is at 0 K, for perfectly ordered crystals, without zero-point energy, spin–orbit coupling, a Hubbard U or long-range dispersion forces. VASP gives the energies, forces and stresses, and our own optimiser moves the atoms and the cell, with the stress corrected for the finite cutoff."}, "structure": {"cell": {"a": 3.081, "c": 17.749}, "sites": [["Ti", "2a", 0, 0, 0], ["Ti", "4f", "1/3", "2/3", 0.133], ["Ge", "2b", 0, 0, 0.25], ["C", "4f", "1/3", "2/3", 0.572]], "relaxed_in": "SCAN", "starting_structure": "a calculated one from the Materials Project", "before_relaxation": {"space_group": "P6_3/mmc", "cell": {"a": 3.092, "c": 17.814}, "sites": [["Ti", "2a", 0, 0, 0], ["Ti", "4f", "1/3", "2/3", 0.133], ["Ge", "2b", 0, 0, 0.25], ["C", "4f", "1/3", "2/3", 0.572]]}}, "values": {"volume_Å3_per_atom": 12.16, "density_g_per_cm3": 5.47, "formation_energy_eV_per_atom": -0.962, "band_gap_eV": 0.0, "magnetic_order": "none"}, "notes_on_the_results": {"notes": ["Relaxed Ti₃GeC₂: space group P6_3/mmc, 12 atoms in the primitive cell, 12.16 Å³ per atom, 5.47 g/cm³", "Neighbours: Ti1 has 6 C at 2.19 Å and 12 Ti (6 at 2.96 and 6 at 3.08 Å) [TiC₆ octahedron]. Ti2 has 3 C at 2.08 Å, 3 Ge at 2.73 Å and 9 Ti (3 at 2.96 and 6 at 3.08 Å). Ge has 6 Ti at 2.73 Å and 6 Ge at 3.08 Å [anticuboctahedron]. C has 6 Ti (3 at 2.08 and 3 at 2.19 Å) [CTi₆ octahedron, angles 88 to 95°].", "Formation energy: −0.962 eV per atom, from ω-Ti (space group P6/mmm, ferrimagnetic in SCAN, unlike the real metal; SCAN puts this form 27 meV per atom lower than hcp Ti), Ge (space group Fd-3m) and graphite (space group P6_3/mmc).", "Magnetism: no moments. No lower state came from starting with parallel spins.", "Band gap (SCAN): none, so it is a metal. Its electrons could fill whole bands, but these overlap the next by at least 1.20 eV. The density of states at the Fermi level, averaged over about 0.1 eV, is 0.29 per eV per atom."]}, "run_times": {"this_calculation": ["VASP, SCAN single point, 4 runs (12 atoms): from 3.7 min (200 k-points, light settings) to 10 min (200 k-points, spin-polarised, light settings) on 4 vCPUs, summing to 26 min.", "The learned potential PET-OMat, finite-difference Hessian to precondition DFT's relaxation, 2 runs (12 atoms): 8 to 10 s each on 4 vCPUs (Intel Xeon).", "VASP, SCAN relaxation, 2 runs (12 atoms): 7.1 min (507 k-points, 3 steps) and 15 min (200 k-points, 4 steps) on 16 vCPUs.", "VASP, SCAN single point with band energies (12 atoms, 507 k-points, bands at 90 k-points): 7.8 min on 16 vCPUs (AMD EPYC).", "Together these used 9.7 vCPU-hours."]}}